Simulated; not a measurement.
{"formula": "C17H15N3O4S", "space_group": "P-1", "property": "refractive index and optical absorption", "method": {"name": "r²SCAN+rVV10 by independent particles, moved to HSE06's gap, without excitons, local fields, phonons or spin–orbit coupling", "program": "dft", "known_error": "In our tests on three crystals of molecules or rare-gas atoms the refractive index was 6 to 9% too high, partly because their relaxed cells are denser than the measured ones."}, "notes": ["Local fields, which are strong in a molecule or a molecular ion, would lower the index most along its bonds, and can halve the birefringence, though they hardly changed a carbonate's.", "The onsets rest on HSE06's gap, which is too narrow in such crystals, and leave out excitons, which lower a real edge and so take back much of that error, or reverse it. In our two tests, that gap lay 0.3 and 0.4 eV above the measured edge of absorption.", "Coordinates of k are in the reciprocal axes of the conventional cell.", "The remaining notes are on the crystal's structure and ground state.", "In a crystal of molecules, the gap in r²SCAN+rVV10 was typically 35 to 45% narrower than by G₀W₀ in our tests."], "values": {"refractive_index_at_long_wavelengths": 1.87, "electronic_permittivity": 3.5, "refractive_index_at_589_nm": 1.96, "refractive_index_at_589_nm_by_polarisation": {"at 17° from a": 1.73, "at 54° from c": 1.88, "at 41° from c": 2.24}, "birefringence_at_long_wavelengths": 0.401, "birefringence_at_589_nm": 0.515, "abbe_number": 10, "onset_of_direct_absorption_at_1_per_μm_eV": 2.97, "onset_above_band_gap_eV": 0.04, "onset_of_direct_absorption_at_10_per_μm_eV": 3.13, "direct_absorption_at_589_nm_per_μm": 0, "efficiency_of_an_ideal_solar_cell_0.5_μm_thick_by_direct_absorption_percent": 4.8}, "structure": {"cell": {"a": 7.159, "b": 9.186, "c": 12.96, "alpha": 67.66, "beta": 85.75, "gamma": 73.79}, "sites": [["C", "2i", 0.0143, 0.2734, 0.2995], ["C", "2i", 0.0929, 0.1124, 0.3527], ["C", "2i", 0.0783, 0.6198, 0.643], ["C", "2i", 0.185, 0, 0.2951], ["C", "2i", 0.2084, 0.3857, 0.6145], ["C", "2i", 0.2077, 0.7996, 0.9095], ["C", "2i", 0.2216, 0.5253, 0.5205], ["C", "2i", 0.2678, 0.3507, 0.9862], ["C", "2i", 0.2791, 0.2278, 0.6157], ["C", "2i", 0.2791, 0.288, 0.9029], ["C", "2i", 0.3124, 0.5082, 0.4256], ["C", "2i", 0.3692, 0.2118, 0.521], ["C", "2i", 0.3862, 0.3494, 0.4293], ["C", "2i", 0.3794, 0.8345, 0.058], ["C", "2i", 0.3865, 0.7719, 0.9745], ["C", "2i", 0.4346, 0.3198, 0.0474], ["C", "2i", 0.4548, 0.1936, 0.8809], ["H", "2i", 0.0911, 0.0599, 0.4432], ["H", "2i", 0.0224, 0.3278, 0.2099], ["H", "2i", 0.1035, 0.9101, 0.3084], ["H", "2i", 0.0794, 0.872, 0.9357], ["H", "2i", 0.1303, 0.4222, 1.0033], ["H", "2i", 0.1931, 0.0658, 0.2056], ["H", "2i", 0.2243, 0.8611, 0.8202], ["H", "2i", 0.185, 0.682, 0.9205], ["H", "2i", 0.2649, 0.121, 0.686], ["H", "2i", 0.3314, 0.9297, 0.3307], ["H", "2i", 0.2413, 0.9056, 0.0756], ["H", "2i", 0.3274, 0.6122, 0.3528], ["H", "2i", 0.4274, 0.0916, 0.5186], ["H", "2i", 0.427, 0.3693, 0.1118], ["H", "2i", 0.4622, 0.1426, 0.8173], ["O", "2i", 0.0534, 0.183, 0.8153], ["O", "2i", 0.0922, 0.57, 0.1395], ["O", "2i", 0.4582, 0.8161, 0.6654], ["O", "2i", 0.4779, 0.5575, 0.7422], ["N", "2i", 0.1145, 0.4475, 0.6928], ["N", "2i", 0.1403, 0.6659, 0.541], ["N", "2i", 0.49, 0.3236, 0.3341], ["S", "2i", 0.0689, 0.3296, 0.8248]], "relaxed_in": "r²SCAN+rVV10", "starting_structure": "a measured one from the Crystallography Open Database"}, "ground_state": {"method": "r²SCAN+rVV10", "program": "dft", "energy_above_hull_meV_per_atom": 319, "magnetic_order": "none"}, "notes_on_the_results": {"notes": ["Every transition is moved up by 0.76 eV, which makes the least direct gap 2.97 eV, as in HSE06. The band gap in HSE06 is 2.93 eV, and without phonons nothing is absorbed between the two.", "The transition across r²SCAN+rVV10's least direct gap, at the zone-boundary point k = (0.5, 0.5, 0), is weak: its Kane energy 2|p|²/m is 0.25 eV, as a mean over polarisations. The first transition at that point whose mean Kane energy is 1 eV or more lies 1.10 eV higher.", "Some polarisation reaches 1 per μm at 2.97 eV, and each has done so by 3.76 eV. But they don't all reach it at once until 4.16 eV.", "Up to 10 eV, the mean ε₂, smoothed by 0.1 eV, has 5 peaks, of which the lowest in energy and the most prominent are 0.94 at 3.1 eV, 4.2 at 4.2 eV, 4.1 at 5.4 eV and 1.3 at 8.3 eV.", "Sunlight (AM1.5G) offers 2.2 mA/cm² above the band gap of 2.93 eV, of which a film 500 nm thick on a mirror, with no reflection at its front, absorbs 2.0. With only the radiative loss of a perfect absorber with that gap, a film's efficiency would be 4.8%.", "The remaining notes are on the crystal's structure and ground state.", "Its volume ends 9% smaller than in the measured structure from which it began. The calculation leaves out thermal and zero-point expansion."]}, "run_times": {"this_property": ["HSE06 single point with band energies (80 atoms, 12 k-points, bands at 6 k-points): 53 s on 32 vCPUs (Intel Xeon).", "r²SCAN+rVV10 single point with independent-particle optics (80 atoms, 24 k-points, 315 bands, k·p interpolation between the k-points): 3.0 min on 16 vCPUs (Intel Xeon).", "r²SCAN+rVV10 single point with independent-particle optics (80 atoms, 24 k-points, 1 k-point for the optics, 102 empty bands): 29 s on 16 vCPUs (AMD EPYC).", "Together these used 84 vCPU-minutes."]}}